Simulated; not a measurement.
{"formula": "LaIn2Sn2", "space_group": "Cmcm", "property": "optical response and colour of a metal", "method": {"name": "r²SCAN", "program": "dft", "known_error": "In our tests on 21 metals, its reflectance near 633 nm missed the measured one by 4 percentage points in the median, but by 19 to 28 in copper, TiN and AuAl₂, and in an earlier test by 38 in VN."}, "notes": ["The spectrum is that of independent particles, without local fields or spin–orbit coupling. The free electrons' damping isn't calculated, but taken as 0.1 eV. The transitions between bands are smeared by 0.1 eV, and their lifetimes, which would smooth peaks and dips, are left out.", "A reflectance is a flat surface's at normal incidence, and the colour is that of its mirror reflection in daylight. They and ε are means over polarisations. The film is free-standing and has that mean ε, and the sunlight is AM1.5G. The sphere is far smaller than the wavelength, and a value for a range is a mean over photon energy.", "r²SCAN misplaces the f levels of La, so the transitions from or to them are unreliable.", "The lowest plasmon is taken as the first energy at which ε₁ rises through zero with an ε₂ under 2, or under 5 if that zero is sharp. The strongest peak of energy loss can lie far higher. Over 8 eV ε₁ often grazes zero, so the plasmon can be many eV wide, and another zero could have counted. Its energy hasn't been tested against measurement.", "The remaining notes are on the crystal's structure and ground state.", "r²SCAN puts grey tin, the reference for Sn, about 0.1 eV per atom too far below white tin, the metal (against the real difference in Mehl et al., arXiv:2010.07168). So a metal's formation energy can be about 0.1 eV too high for each Sn atom, as our fit to measured intermetallics also finds, with a wide scatter. That changes its energy above the hull only where elemental Sn is a competing phase."], "structure": {"cell": {"a": 4.662, "b": 25.314, "c": 4.638}, "sites": [["La", "4c", 0, 0.1479, 0.25], ["In", "4c", 0, 0.5456, 0.25], ["In", "4c", 0, 0.9557, 0.25], ["Sn", "4c", 0, 0.3582, 0.25], ["Sn", "4c", 0, 0.7494, 0.25]], "relaxed_in": "r²SCAN", "starting_structure": "a calculated one from the Alexandria database"}, "values": {"unscreened_plasma_energy_of_free_electrons_eV": 5.34, "least_unscreened_plasma_energy_over_polarisations_eV": 4.58, "polarisation_of_plasmon_and_onset": "along c", "lowest_plasmon_eV": 12.59, "interband_onset_eV": null, "reflectance_percent": {"450 nm": 70, "550 nm": 71, "633 nm": 74, "650 nm": 75}, "permittivity_at_633_nm": {"ε1": -20, "ε2": 23}, "interband_ε2": {"0.5 eV": 137, "0.75 eV": 89, "1 eV": 61, "1.25 eV": 40, "1.5 eV": 31, "2 eV": 22, "3 eV": 13, "5 eV": 4.7}, "plasmonic_quality_−ε1/ε2_at_633_nm": 0.85, "colour_CIELAB": {"L*": 88, "a*": 1, "b*": 2, "C*": 2}, "sunlight_absorbed_by_an_opaque_piece_percent": 24, "daylight_through_a_10_nm_film_percent": 18, "width_of_hyperbolic_range_eV": 0.0, "absorption_of_a_small_sphere_in_water_um2_per_um3": {"400 to 700 nm": 11, "700 to 1350 nm": 2.7}, "mean_interband_ε2_from_800_to_2500_nm": 65}, "ground_state": {"method": "r²SCAN", "program": "dft", "energy_above_hull_meV_per_atom": 82, "magnetic_order": "none"}, "notes_on_the_results": {"notes": ["The free electrons' plasma energy is 5.34 eV (5.5 along a, 4.6 along b and 5.9 along c). The plasmon is given for light polarised along c, where the crystal conducts best. With the transitions between bands, the lowest plasmon lies at 12.59 eV, where that polarisation's ε₁ rises through zero and ε₂, with the free electrons' part, is 0.21.", "For light polarised along c, the ε₂ of the transitions between bands is already over 1 at 0.3 eV, the lowest energy that is looked at, so no onset is given. A clear window, in which it stays under 1 just above the plasmon, is looked for only where the plasmon lies under 5 eV.", "At 633 nm, depending on the polarisation, it reflects 74% along a, 76% along b and 73% along c, a contrast of 3 points.", "The absorption of a small sphere of it in water has no strong, clear peak between 0.5 and 5 eV, but rises to 103 μm² per μm³ by 5 eV. The sphere's plasmon needs ε₁ near −3.5 and a small ε₂."]}, "run_times": {"this_property": ["r²SCAN single point with independent-particle optics (10 atoms, 240 k-points, 166 bands, k·p interpolation between the k-points): 4.4 min on 4 vCPUs (Intel Xeon)."]}}